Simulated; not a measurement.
{"formula": "FeCrO3", "space_group": "R-3", "property": "lattice thermal conductivity", "of": {"temperature_K": 300}, "method": {"name": "the phonons' Boltzmann equation with three-phonon, four-phonon and isotope scattering but none by spins, and wave-like tunnelling between branches, on forces from r²SCAN+U", "program": "The DFT code, phono3py 4.13 and FourPhonon 1.3, with our own scripts for the force constants", "known_error": "In our test of r²SCAN near 300 K on 44 crystals that are bonded in three dimensions, it lay typically 13% above single crystals' measured values and 50% above polycrystals', and one in ten was off by a factor of 2. None of those was a metal or a magnet, or held hydrogen."}, "notes": ["The crystal is taken as perfectly ordered, and any mixing of its elements on one kind of site, as in a solid solution, would usually lower the conductivity, and greatly if their masses differ widely.", "The conductivity is a mean over directions, for the perfect lattice as it is at 0 K, whether or not that survives to this temperature.", "The force constants were fitted to the forces in 142 randomly displaced supercells, with Born charges found by perturbation theory with PBEsol+U, on the crystal as relaxed in that, with a U of 2.8 eV on Cr and 3.5 eV on Fe.", "The forces are those of the ferrimagnetic state that was calculated, at 0 K. Heat that the spins carry is left out, and so is their scattering of phonons. That scattering would lower the lattice's part, above all where the spins are disordered. In our test at 300 K, MnF₂, MnO and MnTe, and NiO and Fe₂O₃ with a U, came out at 0.7 to 1.4 times their measured conductivities, but Cr₂O₃ at 3.4 times.", "The strongest bonds set the cubic forces' share, which says little of a loosely held atom.", "The carriers' medians are weighted by the heat that each mode carries, and that of the free path needn't be the product of the other two. These medians follow whichever modes still carry the heat, so more scattering can raise them.", "Branches are counted from the lowest at each wavevector.", "The phonons' mesh has 1,089 wavevectors, and a listed mode's share of the heat is that of all its equivalent wavevectors together. The modes nearest Γ also stand for the longer waves that the mesh misses, so their shares, and those of the lowest frequencies, depend on the mesh.", "Tunnelling between branches is in the conductivity, and is left out of the shares of the heat and of the medians.", "The grains' walls are taken to scatter every phonon. The values by axis within one grain have the bulk crystal's tunnelling.", "The heat capacity and the diffusivity too are the vibrations' alone.", "Wavevectors q are in the reciprocal axes of the conventional cell.", "The remaining notes are on the crystal's structure and ground state.", "In our tests on oxides, the gap in r²SCAN with a U missed measured ones by 0.5 eV on average, and was about as often too wide as too narrow.", "r²SCAN+U can choose the wrong magnetic order, or give one to a crystal that really has none."], "values": {"conductivity_W_per_m_K": 17, "conductivity_by_axis_W_per_m_K": {"a": 17, "b": 17, "c": 16}, "isotopically_pure_conductivity_W_per_m_K": 17, "conductivity_in_100_nm_grains_W_per_m_K": 9.3, "conductivity_by_axis_within_one_100_nm_grain_W_per_m_K": {"a": 9.5, "b": 9.5, "c": 8.8}, "frequency_below_which_heat_is_carried_in_100_nm_grains_cm-1": {"50%": 130, "90%": 273}, "percent_of_heat_by_the_lowest_three_branches_in_100_nm_grains": 71, "lattice_thermal_diffusivity_mm2_per_s": 5.4, "isochoric_heat_capacity_MJ_per_m3_K": 3.08, "heat_carriers": {"median_free_path_nm": 67, "median_speed_km_per_s": 4.3, "median_lifetime_ps": 14, "percent_of_heat_capacity_that_carries_half_the_heat": 0.67}, "frequency_below_which_heat_is_carried_cm-1": {"50%": 91, "90%": 229}, "percent_of_heat_by_frequency_cm-1": {"0 to 50": 18, "50 to 100": 34, "100 to 150": 25, "150 to 200": 9, "200 to 250": 6, "250 to 300": 4, "over 300": 4}, "percent_of_heat_by_branch": {"1": 20, "2": 34, "3": 30, "4": 2, "5": 2, "6": 3, "7 to 30": 9}, "modes_that_carry_the_most_heat": [{"branch": 3, "at": "q = (1/11, 0, 0)", "equivalent_wavevectors": 6, "frequency_cm-1": 59, "speed_km_per_s": 8.3, "lifetime_ps": 58, "percent_of_heat": 9.1}, {"branch": 2, "at": "q = (1/11, 0, 1/3)", "equivalent_wavevectors": 6, "frequency_cm-1": 47, "speed_km_per_s": 4.3, "lifetime_ps": 100, "percent_of_heat": 4.6}, {"branch": 2, "at": "q = (1/11, 0, 0)", "equivalent_wavevectors": 6, "frequency_cm-1": 32, "speed_km_per_s": 4.6, "lifetime_ps": 77, "percent_of_heat": 3.8}, {"branch": 3, "at": "q = (0, 0, 1/3)", "equivalent_wavevectors": 2, "frequency_cm-1": 64, "speed_km_per_s": 7.7, "lifetime_ps": 61, "percent_of_heat": 3.7}, {"branch": 1, "at": "q = (0, 1/11, 1/3)", "equivalent_wavevectors": 6, "frequency_cm-1": 46, "speed_km_per_s": 4.2, "lifetime_ps": 73, "percent_of_heat": 3.1}, {"branch": 1, "at": "q = (1/11, 0, 0)", "equivalent_wavevectors": 6, "frequency_cm-1": 30, "speed_km_per_s": 4.3, "lifetime_ps": 57, "percent_of_heat": 2.4}, {"branch": 2, "at": "q = (0, 1/11, 1/3)", "equivalent_wavevectors": 6, "frequency_cm-1": 49, "speed_km_per_s": 4.5, "lifetime_ps": 49, "percent_of_heat": 2.4}, {"branch": 3, "at": "q = (1/11, 0, 1/3)", "equivalent_wavevectors": 6, "frequency_cm-1": 87, "speed_km_per_s": 7.9, "lifetime_ps": 15, "percent_of_heat": 2.1}], "heat_capacity_weighted_anharmonic_linewidth_percent_of_frequency": 1.2, "cubic_forces_at_classical_thermal_displacements_percent_of_harmonic": 14, "four_phonon_percent_of_heat_carrying_phonons_scattering": 4, "tunnelling_percent_of_conductivity": 2}, "structure": {"cell": {"a": 5.028, "c": 13.621}, "sites": [["Fe", "6c", 0, 0, 0.1408], ["Cr", "6c", 0, 0, 0.3459], ["O", "18f", 0.0064, 0.3076, 0.252]], "relaxed_in": "r²SCAN+U (U = 2.5 eV on Fe and 1 eV on Cr)", "starting_structure": "a calculated one from the Materials Project"}, "ground_state": {"method": "r²SCAN+U", "program": "dft", "energy_above_hull_meV_per_atom": 5, "magnetic_order": "ferrimagnetic"}, "notes_on_the_results": {"notes": ["The conductivity would be 5% higher without four-phonon scattering, and unchanged in the relaxation-time approximation.", "Our own correction for the longest sound waves, which phono3py's mesh samples poorly, gives 14% of the conductivity.", "Tunnelling isn't calculated again for the mean values without four-phonon scattering, with one isotope of each element and in grains, but is held at 0.32 W/(m K).", "By the fitted force constants, the lowest optical mode at Γ is 191 cm⁻¹, moving the atoms mostly along c, with 91% of its kinetic energy on Fe; and the lowest mode of the waves that double the cell, at q = (1/2, 0, 1/2), is 141 cm⁻¹, moving the atoms mostly perpendicular to c, with 86% of its kinetic energy on Fe.", "A separate calculation of its harmonic spectrum, by frozen waves, found no imaginary mode at its own wavevectors."]}, "run_times": {"this_property": ["Drawing of randomly displaced supercells: 3 s on 4 vCPUs (AMD EPYC).", "r²SCAN+U single point, 146 runs (spin-polarised): from 11 s (40 atoms, 12 k-points) to 77 s (50 atoms, 50 k-points) on 16 vCPUs, summing to 54 min.", "PBEsol+U single point, 2 runs (10 atoms, spin-polarised): 6 s (98 k-points) and 13 s (432 k-points) on 4 vCPUs (AMD EPYC).", "PBEsol+U relaxation (10 atoms, 98 k-points, spin-polarised, 5 steps): 9 s on 4 vCPUs (AMD EPYC).", "PBEsol+U single point with band energies (10 atoms, 432 k-points, bands at 94 k-points, spin-polarised): 9 s on 16 vCPUs (AMD EPYC).", "PBEsol+U single point with band energies, 2 runs (10 atoms, 432 k-points, spin-polarised): 9 s (bands at 45 k-points) and 12 s (bands at 60 k-points) on 4 vCPUs (AMD EPYC).", "PBEsol+U DFPT permittivity and Born charges with their ground state (10 atoms, 6×6×6 k-mesh, 6×6×6 k-mesh for the field's response in a reduced basis, 8×8×8 k-mesh for the sum of the electric susceptibility, spin-polarised): 3.0 min on 16 vCPUs (AMD EPYC).", "phono3py and FourPhonon, phonon Boltzmann transport with three-phonon scattering and randomly sampled four-phonon processes, after a fit of force constants to given forces (10 atoms, 1,089 three-phonon q-points): 5.8 min on 16 vCPUs (Intel Xeon).", "Together these used 17 vCPU-hours."]}}